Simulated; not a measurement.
{"step": "CHNH2* → CHNH* + H*", "face": "RhAl(110)", "about": "Part of a network of reactions for the thermal atomic layer deposition of RhAl on itself. The slab was cut from the crystal at rev-vdW-DF2's lattice (a = 2.990 Å), and is 6.4 Å thick, with its lowest 50% of atoms held and Al and Rh outermost. In rev-vdW-DF2 it had the lowest surface energy of 8 endings of 5 low-index faces that aren't polar, each in its smallest cell, at chemical potentials midway between those of the film's equilibria with its two neighbouring solids. In rev-vdW-DF2's tests of this slab with Cl, CO and an adatom, a finer k-mesh than the energies' moved an energy of adsorption by up to 0.04 eV (2.3%), a wider cell (where the site was the same) by 0.009 eV (0.5%), and more held layers by 0.06 eV (3.7%), where the percentages are of those energies' mean size.", "method": "Plane-wave PAW DFT in our DFT code. rev-vdW-DF2 made the structures and vibrations, from starts that learned potentials proposed, and r²SCAN+rVV10, optB88-vdW and RPBE are single points on those structures. optB88-vdW is close kin to rev-vdW-DF2, so their agreement shows little, and RPBE has no dispersion, so it binds large fragments too weakly. A star marks what is adsorbed. Each fragment is alone in its cell on a clean face, where a film that grows is crowded and rough. Energies are electronic, with no zero-point energy unless they say so. The slab is Al32Rh32, with its lowest 32 atoms held, in a cell of 1.01 nm² by 22.5 Å, with a dipole correction. Its k-mesh is 2×2 shifted for structures and 3×3 for energies, which are extrapolated from a Gaussian smearing of 0.2 eV. Each energy had a search for lower electronic states. rev-vdW-DF2's also tested for a magnet, and the other methods have spin only where it found one. Wavenumbers are with the slab held still, so by the reduced mass the stretch of a bond to one of its atoms is too low, by up to about half where that atom is much the lighter. Reactants and products are each at their lowest found, and apart, from runs that aren't among those timed here. Atoms count as bonded within 1.22 times the sum of their covalent radii plus 0.1 Å, and hollows of different stacking aren't told apart.", "search": "The learned potential PET-MAD began 18 scans and 40 guesses with the bonds half made, and refined the lowest, which it also tried at 24 other places. Another learned potential climbed from 32 copies of the lowest tops. DFT tried 4 of the lowest paths, and a lower one may exist. Moves between sites and conformers are taken to be faster than the step. One calculator jumped between all these structures, which is the likely cause of any warning on its trajectory's energy.", "known_errors": ["Against 15 barriers of small molecules on Ru, Rh, Ir and NiAl, derived from measurements (three are those of functionals that match molecular beams, one of them RPBE), the mean absolute error was 0.41 eV (46% of the mean size) in rev-vdW-DF2, 0.50 (55%) in r²SCAN+rVV10, 0.35 (39%) in optB88-vdW and 0.16 (18%) in RPBE. On average rev-vdW-DF2 put the 7 from the gas 0.56 eV (77%) too low, the 5 splittings on the surface 0.29 eV (31%) too low and the 3 recombinations 0.28 eV (22%) too high. In rev-vdW-DF2, 29 differences between them of over 0.2 eV (0.87 on average) were 58% off, and 86% had the right sign. So rev-vdW-DF2 missed our pass mark (0.2 eV and 25%, with differences under 50% off and 85% right in sign). RPBE met it. Trends between faces are barely tested. No measured case had a halogen, a precursor or a large ligand, or was on Mo or a silicide.", "A random 162 steps were searched again on PET-MAD alone, about three times as hard and from another seed. In rev-vdW-DF2 its top was over 0.1 eV lower (about 14% of a typical barrier) in 24, and that much higher in 11. Only 10 of the lower ones were converged saddles that lead to the products, and those were at most 0.5 eV lower.", "As a test of the program alone, VASP made r²SCAN+rVV10 single points on the same structures for 1099 steps of smaller fragments without spin. Its barriers differed from our DFT code's by a mean 0.004 eV (0.6% of their mean size), and by at most 0.03."], "outcome": "The top is a saddle that was converged on DFT's forces, with a negative curvature along its mode. DFT relaxations from its two sides gave the structures before and after it. Those could stop at 0.05 eV/Å, so either may be a shelf and no true minimum.", "top_above_the_reactants_eV": {"rev-vdW-DF2": 0.83, "r²SCAN+rVV10": 0.87, "optB88-vdW": 0.86, "RPBE": 0.89, "range": "0.06 eV, 7% of their mean size (0.04 eV without RPBE)"}, "reaction_energy_eV": {"rev-vdW-DF2": -0.4, "r²SCAN+rVV10": -0.51, "optB88-vdW": -0.34, "RPBE": -0.12, "range": "0.39 eV, 114% of their mean size (0.17 eV without RPBE)", "signs": "agree"}, "rates": {"about": "By transition-state theory, at kT/h over the highest in free energy of the top and the two sides, with no tunnelling, diffusion or count of equivalent paths. Where two fragments meet, a constant is per site, and is to be multiplied by both coverages. The adsorbate's atoms vibrate harmonically on a rigid slab, with imaginary modes and those under 50 cm⁻¹ raised to that, which understates the entropy of what is loosely bound.", "°C": [200, 300, 400], "forward": {"rev-vdW-DF2_zero_point_change_to_the_top_eV": -0.25, "rev-vdW-DF2_prefactor_over_the_top_at_300_°C_per_s": "5.4e+12", "log10_rate_constant_per_s": {"rev-vdW-DF2": [6.5, 7.7, 8.5], "r²SCAN+rVV10": [6.0, 7.3, 8.1], "optB88-vdW": [6.2, 7.4, 8.2], "RPBE": [5.8, 7.1, 8.0], "range": [0.7, 0.6, 0.5], "range_without_RPBE": [0.5, 0.4, 0.4]}}, "backward": {"rev-vdW-DF2_zero_point_change_to_the_top_eV": -0.08, "rev-vdW-DF2_prefactor_over_the_top_at_300_°C_per_s": "5.1e+13", "log10_rate_constant_per_s": {"rev-vdW-DF2": [1.3, 3.6, 5.2], "r²SCAN+rVV10": [-0.3, 2.3, 4.0], "optB88-vdW": [1.7, 3.8, 5.4], "RPBE": [3.7, 5.5, 6.8], "range": [4.0, 3.2, 2.8], "range_without_RPBE": [2.0, 1.5, 1.4]}}}, "in_rev-vdW-DF2": {"apart": {"CHNH2*": "C to 1 Rh", "CHNH*": "C to 2 Rh; N to 1 Al and 1 Rh", "H*": "H to 1 Al and 2 Rh"}, "along_the_path": {"before": {"eV_against_the_top_on_the_structures_mesh": -0.76, "parting_N3–H4_Å": 1.03, "bonded": "C to 1 Rh"}, "top": {"eV_against_the_top_on_the_structures_mesh": 0.0, "parting_N3–H4_Å": 1.55, "bonded": "C to 1 Rh; H to 1 Rh"}, "after": {"eV_against_the_top_on_the_structures_mesh": -1.07, "parting_N3–H4_Å": 2.73, "bonded": "C to 1 Rh; N to 1 Al; H to 1 Rh"}}, "at_the_top": {"bonds_to_the_slab_Å": {"C1–Rh(s)": [2.04], "H4–Rh(s)": [1.8]}, "own_bonds_Å": {"C1–H2": 1.1, "C1–N3": 1.29, "N3–H5": 1.03}, "bader_charge_e": -0.25, "bader_charges_e": {"C1": 0.45, "H2": 0.06, "N3": -1.17, "H4": 0.04, "H5": 0.38}, "work_function_eV": {"clean": 5.05, "with_it": 4.35}, "d_band_centre_of_the_bonded_atoms_when_clean_eV": -1.61, "largest_move_of_a_slab_atom_Å": 0.16, "wavenumbers_cm-1": "811i 74 153 217 337 472 542 643 923 939 1035 1248 1468 2915 3342", "structure_Å": "C1 0.00 0.00 1.88; H2 -0.68 0.48 2.60; N3 0.98 -0.70 2.35; H4 1.90 -1.35 1.28; H5 1.10 -0.78 3.37; Rh(s) -0.59 0.42 -0.03; Rh(s) 2.80 -1.98 -0.14"}}, "run_times": ["a search for a fragment's poses with the learned potential PET-MAD (69 atoms): 105 s on 16 vCPUs (AMD EPYC).", "a search for a step's saddles with the learned potential PET-MAD (69 atoms): 764 s on 16 vCPUs (AMD EPYC).", "rev-vdW-DF2 search for a saddle and its ends in our DFT code, with the learned potential PET-MAD choosing the steps, 2 runs (69 atoms): 228 to 1,520 s each on 16 vCPUs (AMD EPYC, Intel Xeon).", "rev-vdW-DF2 relaxation of a slab in our DFT code (64 atoms): 21 s on 16 vCPUs (AMD EPYC).", "rev-vdW-DF2 single point on a slab in our DFT code, with a search for lower electronic states, 3 runs (64 to 69 atoms): 12 to 591 s each on 16 vCPUs (AMD EPYC, Intel Xeon).", "r²SCAN+rVV10 single point on a slab in our DFT code, with a search for lower electronic states, 2 runs (64 to 69 atoms): 55 to 135 s each on 16 vCPUs (AMD EPYC, Intel Xeon).", "optB88-vdW single point on a slab in our DFT code, with a search for lower electronic states, 2 runs (64 to 69 atoms): 19 to 30 s each on 16 vCPUs (AMD EPYC).", "RPBE single point on a slab in our DFT code, with a search for lower electronic states, 2 runs (64 to 69 atoms): 16 to 22 s each on 16 vCPUs (AMD EPYC).", "searches for saddles and their ends with a learned potential, and not DFT (69 atoms): 23 s on one shared H100.", "rev-vdW-DF2 force constants of an adsorbate by finite differences in our DFT code (69 atoms): 1,074 s on 16 vCPUs (Intel Xeon)."]}